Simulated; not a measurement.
{"formula": "Cu2FeGeS4", "space_group": "Pmn2_1", "property": "magnetic ground state among collinear orders", "method": {"name": "r²SCAN", "program": "dft", "known_error": "On insulators without a U in our tests, it told rightly whether a magnet has a net moment or is an antiferromagnet in 124 of 135, missed measured ordered moments by 0.4 μB on average, and gave an order to 9 of 22 that really have none. Its competing phases and elements may have used any of our builds. Put on one zero, their energies agreed within 0.13 meV per atom in nine of ten, but about one magnetic run in fifty ended in another state."}, "notes": ["The moments are spins alone, and a site's is that within a sphere whose radius is about 0.4 of its atom's shortest bond.", "A label such as S1 counts that element's sites, in the structure's order."], "caution": "Some of these results are doubtful; see the notes after them.", "structure": {"cell": {"a": 7.473, "b": 6.416, "c": 6.164}, "sites": [["Cu", "4b", 0.2492, 0.1719, 0], ["Fe", "2a", 0, 0.3385, 0.4906], ["Ge", "2a", 0, 0.6688, 0.993], ["S", "2a", 0, 0.3386, 0.8689], ["S", "2a", 0, 0.6736, 0.3602], ["S", "4b", 0.2541, 0.1636, 0.37]], "relaxed_in": "r²SCAN", "starting_structure": "a calculated one from the Open Quantum Materials Database"}, "values": {"magnetic_order": "antiferromagnetic", "kind_of_order_is_decided_in_this_method": true, "net_moment_μB_per_formula_unit": 0.0, "site_moments_μB": {"Fe": [3.21, -3.21], "S1": [0.04, -0.04], "S2": [0.05, -0.05], "S3": [0.03, -0.03]}, "list_of_orders": [{"order": "the ground state's order (spins opposed in half of the Fe–Fe pairs at 5.27 Å, all at 6.16 Å, all at 6.42 Å and all at 7.47 Å)", "energy_meV_per_magnetic_atom": -8.9}, {"order": "spins opposed in half of the Fe–Fe pairs at 5.27 Å, none at 6.16 Å, all at 6.42 Å and all at 7.47 Å", "energy_meV_per_magnetic_atom": -7.6}, {"order": "spins opposed in none of the Fe–Fe pairs at 5.27 Å, none at 6.16 Å, all at 6.42 Å and none at 7.47 Å", "energy_meV_per_magnetic_atom": -7.3}, {"order": "spins opposed in half of the Fe–Fe pairs at 5.27 Å, all at 6.16 Å, none at 6.42 Å and all at 7.47 Å", "energy_meV_per_magnetic_atom": -7.0}, {"order": "spins opposed in all of the Fe–Fe pairs at 5.27 Å, none at 6.16 Å, none at 6.42 Å and none at 7.47 Å", "energy_meV_per_magnetic_atom": -2.3}, {"order": "parallel spins", "energy_meV_per_magnetic_atom": 0}]}, "ground_state": {"method": "r²SCAN", "program": "dft", "energy_above_hull_meV_per_atom": 9}, "notes_on_the_results": {"notes": ["By their coarse meshes of k-points, the list's energies can be several meV off.", "The crystal lies 9 meV per atom above another structure of this formula, a measured one (COD 9012061) in space group I-42m.", "Spins are opposed in half of the Fe–Fe pairs at 5.27 Å and in all at 6.16 Å. The spins form (111) layers 1.2 to 2.6 Å apart, two up and two down.", "This is the lowest state found from 11 collinear starts. The list's distances and energies, per Fe, are from rougher runs with fewer k-points, on the structure relaxed from parallel spins. With the full k-points, and relaxed only where that promised a gain, this state lies 8.3 meV per Fe below parallel spins. Relaxing this order promised next to no gain, so its structure is the one to which the parallel start relaxed. The list leaves out further states, from −5.8 up.", "Without a U, the gap in r²SCAN of a compound with moments on an open d shell can be several times too narrow."]}}